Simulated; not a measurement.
{"film": "amorphous In–Ga–Zn oxide (In:Ga:Zn = 5:1:6)", "defect": "none", "method": "Plane-wave PAW DFT in VASP 6.6.1, with the potentials In_d, Ga_d_GW, Zn, O and H, at 450 eV, in a periodic amorphous cell of about 72 metal atoms, made self-consistent at the one k-point (¼, ¼, ¼). Each run begins with a rough one in PBEsol, which in a charged cell gives a BRMIX warning, as it starts from neutral atoms. Every run is a single point at a structure that r²SCAN relaxed in our DFT code, in a cell that a learned potential had quenched. The O K edge is the absorption of X-rays by one O's 1s electron, in the dipole approximation, as the mean of three polarisations. The cell is made self-consistent, without spin, with a whole 1s electron or half of one taken from that O and from the cell, in the meta-GGA r²SCAN or LAK. With that density held, the empty levels are found at four special k-points. A line's energy is its level, plus the cost in total energy of the whole hole in the same functional, plus one constant for each method, which puts crystalline ZnO's highest peak at 537.6 eV, the median of seven published spectra, which span 1.1 eV. Lines are Gaussians, 1 eV wide at half height, and there are no vibrations or excitations of a second electron. Everything is for 528 to 548 eV. The edge is where the cross-section first reaches 0.25 Mb, the mean energy is weighted by it, and a peak is a maximum that stands out by 3% of the highest. An initial-state shift is the depth of r²SCAN's 1s level with no hole, less the mean in the perfect cell. The O were drawn at random. In, Ga and Zn count as bonded to O within 2.65, 2.35 and 2.5 Å, and to H within 2.45, 2.2 and 2.25, and H to O within 1.3.", "film's_making": "The film is modelled by 7 cubic, periodic and stoichiometric cells of 162 atoms, with no surface and no hydrogen of their own. A learned potential cooled each from a melt, at 10 K/ps from 1,900 to 700 K, at no pressure. 1 more of this film's cells was dropped for beginning to crystallise. r²SCAN relaxed the cells to zero pressure, though a cube keeps a shear stress of about 1 GPa, and aged them: it put a vacancy (neutral, and +2) or a proton at each O, or a hydride beside each metal atom, relaxed, undid that and relaxed again, and kept any form that was over 0.04 eV lower with no O–O or metal–metal bond. A wider search can still find lower ones. A sputtered or ALD film isn't made so, and its structure may differ.", "known_errors": "At three sites in r²SCAN with a whole hole, a 3×3×3 mesh in place of the four k-points changed the cross-section by 1% on average, and moved the edge and peaks by at most 0.1 eV, though a faint peak can come or go. No larger cell was tried, and no second code has repeated a spectrum.", "lab_check": "Six measured peaks of crystalline β-Ga₂O₃, In₂O₃ and Mg(OH)₂ were compared with our nearest ones. On the scale that we had fixed beforehand, from the highest peaks of ZnO and MgO, r²SCAN's with a whole hole were 1.0 eV off on average, or 30% of the peaks' spacing, which misses our bar of 15%. That matched different peaks of MgO, so after seeing the spectra we set the scale here on ZnO alone. On it the miss is 0.5 eV (15%) with a whole hole in either functional, which is no fresh test. Half a hole does as well on the oxides, but gives no separate first peak in the hydroxide. The heights weren't checked, and we found no measured spectrum of a film like these or of a defect.", "series": "O K edges: perfect cells of amorphous In–Ga–Zn oxide (In:Ga:Zn = 5:1:6)", "cell": {"name": "cell 6", "atoms": "In30 Ga6 Zn36 O90", "side_Å": 12.75, "film's_density_g/cm³": 6.14}, "atoms": [{"O": "atom 150", "neighbours_(and_how_many_O_each_metal_has)": "Zn at 2.00 Å (4 O), Zn at 2.01 Å (4 O), In at 2.14 Å (6 O), In at 2.34 Å (6 O)", "initial-state_shift_in_r²SCAN_eV": 0.04, "cross-section_in_Mb_at_every_0.5_eV_from_528_eV": {"r²SCAN, whole hole": "0.00 0.00 0.00 0.00 0.00 0.02 0.05 0.13 0.29 0.53 0.84 1.08 1.04 0.87 0.77 0.75 0.79 0.87 0.93 1.01 0.91 0.71 0.60 0.52 0.45 0.40 0.36 0.34 0.29 0.25 0.22 0.22 0.26 0.28 0.30 0.35 0.38 0.36 0.36 0.39 0.38"}, "peaks_in_eV_(and_Mb)": {"r²SCAN, whole hole": "533.6 (1.10), 537.5 (1.01)", "r²SCAN, half a hole": "533.7 (1.04), 537.3 (1.31)", "LAK, whole hole": "533.6 (1.07), 537.5 (0.96)"}, "edge_eV": {"r²SCAN, whole hole": 531.89, "r²SCAN, half a hole": 531.75, "LAK, whole hole": 531.82}, "mean_energy_eV": {"r²SCAN, whole hole": 538.16, "r²SCAN, half a hole": 538.34, "LAK, whole hole": 538.13}}, {"O": "atom 152", "neighbours_(and_how_many_O_each_metal_has)": "Ga at 1.82 Å (5 O), Zn at 1.94 Å (4 O), In at 2.10 Å (6 O)", "initial-state_shift_in_r²SCAN_eV": -0.21, "cross-section_in_Mb_at_every_0.5_eV_from_528_eV": {"r²SCAN, whole hole": "0.00 0.00 0.00 0.00 0.00 0.01 0.04 0.10 0.20 0.33 0.55 0.84 1.02 1.02 0.95 0.90 0.90 0.84 0.71 0.62 0.60 0.63 0.69 0.66 0.58 0.55 0.54 0.54 0.52 0.44 0.37 0.31 0.31 0.30 0.26 0.24 0.27 0.29 0.32 0.36 0.40"}, "peaks_in_eV_(and_Mb)": {"r²SCAN, whole hole": "534.2 (1.03), 539.1 (0.70)", "r²SCAN, half a hole": "534.4 (0.94), 536.3 (1.13), 539.0 (0.85), 541.4 (0.73)", "LAK, whole hole": "534.2 (1.02), 539.1 (0.67)"}, "edge_eV": {"r²SCAN, whole hole": 532.22, "r²SCAN, half a hole": 532.24, "LAK, whole hole": 532.2}, "mean_energy_eV": {"r²SCAN, whole hole": 538.49, "r²SCAN, half a hole": 538.79, "LAK, whole hole": 538.45}}, {"O": "atom 77", "neighbours_(and_how_many_O_each_metal_has)": "Zn at 1.90 Å (4 O), Zn at 1.90 Å (4 O), Zn at 2.00 Å (4 O), Zn at 2.05 Å (4 O)", "initial-state_shift_in_r²SCAN_eV": -0.05, "cross-section_in_Mb_at_every_0.5_eV_from_528_eV": {"r²SCAN, whole hole": "0.00 0.00 0.00 0.00 0.00 0.01 0.04 0.09 0.19 0.36 0.58 0.76 0.98 1.00 0.87 0.83 0.86 0.91 0.96 0.93 0.79 0.66 0.62 0.57 0.49 0.41 0.38 0.38 0.38 0.37 0.41 0.45 0.43 0.40 0.43 0.47 0.44 0.39 0.37 0.36 0.35"}, "peaks_in_eV_(and_Mb)": {"r²SCAN, whole hole": "534.2 (1.03), 537.1 (0.96), 543.5 (0.45), 545.5 (0.47)", "r²SCAN, half a hole": "534.3 (0.98), 537.3 (1.18), 543.3 (0.53), 545.3 (0.56)", "LAK, whole hole": "534.0 (0.99), 537.0 (0.91), 543.5 (0.44), 545.5 (0.45)"}, "edge_eV": {"r²SCAN, whole hole": 532.19, "r²SCAN, half a hole": 532.1, "LAK, whole hole": 532.04}, "mean_energy_eV": {"r²SCAN, whole hole": 538.75, "r²SCAN, half a hole": 539.02, "LAK, whole hole": 538.63}}, {"O": "atom 74", "neighbours_(and_how_many_O_each_metal_has)": "In at 2.08 Å (5 O), In at 2.17 Å (5 O), In at 2.18 Å (5 O), In at 2.32 Å (6 O)", "initial-state_shift_in_r²SCAN_eV": 0.42, "cross-section_in_Mb_at_every_0.5_eV_from_528_eV": {"r²SCAN, whole hole": "0.00 0.00 0.00 0.00 0.01 0.04 0.11 0.33 0.78 1.07 0.96 0.71 0.65 0.71 0.65 0.53 0.48 0.47 0.49 0.53 0.57 0.57 0.55 0.57 0.61 0.67 0.68 0.65 0.60 0.51 0.45 0.43 0.41 0.38 0.36 0.38 0.41 0.37 0.34 0.33 0.33"}, "peaks_in_eV_(and_Mb)": {"r²SCAN, whole hole": "532.6 (1.08), 534.5 (0.71), 540.7 (0.68), 545.9 (0.41)", "r²SCAN, half a hole": "532.6 (1.11), 534.4 (0.83), 541.3 (0.83), 545.5 (0.49)", "LAK, whole hole": "532.5 (1.04), 534.4 (0.69), 540.8 (0.66)"}, "edge_eV": {"r²SCAN, whole hole": 531.37, "r²SCAN, half a hole": 531.11, "LAK, whole hole": 531.3}, "mean_energy_eV": {"r²SCAN, whole hole": 538.56, "r²SCAN, half a hole": 538.58, "LAK, whole hole": 538.54}}, {"O": "atom 110", "neighbours_(and_how_many_O_each_metal_has)": "Zn at 2.00 Å (4 O), Zn at 2.03 Å (4 O), In at 2.18 Å (6 O), In at 2.40 Å (6 O)", "initial-state_shift_in_r²SCAN_eV": 0.02, "cross-section_in_Mb_at_every_0.5_eV_from_528_eV": {"r²SCAN, whole hole": "0.00 0.00 0.00 0.00 0.01 0.03 0.09 0.21 0.41 0.69 1.05 1.26 1.11 0.88 0.71 0.62 0.66 0.70 0.73 0.75 0.67 0.61 0.57 0.50 0.44 0.44 0.45 0.43 0.39 0.37 0.33 0.29 0.27 0.30 0.35 0.36 0.33 0.33 0.35 0.34 0.34"}, "peaks_in_eV_(and_Mb)": {"r²SCAN, whole hole": "533.5 (1.26), 537.3 (0.75), 545.3 (0.36)", "r²SCAN, half a hole": "533.6 (1.30), 537.1 (0.97), 544.9 (0.41)", "LAK, whole hole": "533.4 (1.27), 537.3 (0.71), 545.3 (0.36)"}, "edge_eV": {"r²SCAN, whole hole": 531.61, "r²SCAN, half a hole": 531.42, "LAK, whole hole": 531.58}, "mean_energy_eV": {"r²SCAN, whole hole": 538.05, "r²SCAN, half a hole": 538.16, "LAK, whole hole": 538.01}}, {"O": "atom 132", "neighbours_(and_how_many_O_each_metal_has)": "Ga at 1.89 Å (4 O), Zn at 1.96 Å (4 O), In at 2.24 Å (5 O), Zn at 2.27 Å (5 O)", "initial-state_shift_in_r²SCAN_eV": 0.37, "cross-section_in_Mb_at_every_0.5_eV_from_528_eV": {"r²SCAN, whole hole": "0.00 0.00 0.00 0.00 0.00 0.00 0.02 0.05 0.15 0.33 0.55 0.83 1.06 1.14 1.19 1.11 0.92 0.86 0.86 0.75 0.68 0.67 0.67 0.69 0.63 0.53 0.45 0.39 0.36 0.34 0.32 0.27 0.26 0.28 0.31 0.31 0.30 0.32 0.35 0.35 0.33"}, "peaks_in_eV_(and_Mb)": {"r²SCAN, whole hole": "535.0 (1.19)", "r²SCAN, half a hole": "535.0 (1.13), 539.3 (0.94), 546.8 (0.41)", "LAK, whole hole": "534.9 (1.16)"}, "edge_eV": {"r²SCAN, whole hole": 532.29, "r²SCAN, half a hole": 532.21, "LAK, whole hole": 532.26}, "mean_energy_eV": {"r²SCAN, whole hole": 538.32, "r²SCAN, half a hole": 538.61, "LAK, whole hole": 538.29}}, {"O": "atom 112", "neighbours_(and_how_many_O_each_metal_has)": "Zn at 1.93 Å (4 O), Zn at 1.94 Å (4 O), Ga at 2.02 Å (5 O), In at 2.25 Å (6 O)", "initial-state_shift_in_r²SCAN_eV": -0.29, "cross-section_in_Mb_at_every_0.5_eV_from_528_eV": {"r²SCAN, whole hole": "0.00 0.00 0.00 0.00 0.00 0.01 0.03 0.08 0.17 0.33 0.51 0.65 0.75 0.91 0.98 0.87 0.80 0.82 0.85 0.91 0.88 0.81 0.81 0.79 0.75 0.66 0.58 0.53 0.50 0.46 0.38 0.32 0.28 0.24 0.24 0.27 0.29 0.29 0.29 0.28 0.29"}, "peaks_in_eV_(and_Mb)": {"r²SCAN, whole hole": "534.9 (0.98), 537.6 (0.91)", "r²SCAN, half a hole": "537.3 (1.03), 539.5 (1.08)", "LAK, whole hole": "534.8 (0.96), 537.5 (0.88)"}, "edge_eV": {"r²SCAN, whole hole": 532.27, "r²SCAN, half a hole": 532.13, "LAK, whole hole": 532.18}, "mean_energy_eV": {"r²SCAN, whole hole": 538.58, "r²SCAN, half a hole": 538.92, "LAK, whole hole": 538.56}}, {"O": "atom 136", "neighbours_(and_how_many_O_each_metal_has)": "In at 2.02 Å (5 O), In at 2.08 Å (5 O), In at 2.17 Å (6 O), In at 2.58 Å (6 O)", "initial-state_shift_in_r²SCAN_eV": -0.13, "cross-section_in_Mb_at_every_0.5_eV_from_528_eV": {"r²SCAN, whole hole": "0.00 0.00 0.00 0.00 0.02 0.08 0.19 0.34 0.50 0.74 0.85 0.75 0.69 0.69 0.64 0.62 0.63 0.61 0.59 0.58 0.61 0.70 0.79 0.84 0.79 0.68 0.56 0.49 0.43 0.34 0.28 0.29 0.28 0.25 0.27 0.29 0.31 0.32 0.33 0.33 0.34"}, "peaks_in_eV_(and_Mb)": {"r²SCAN, whole hole": "532.9 (0.85), 539.4 (0.84)", "r²SCAN, half a hole": "532.9 (0.91), 539.7 (1.01)", "LAK, whole hole": "532.9 (0.80), 539.4 (0.79)"}, "edge_eV": {"r²SCAN, whole hole": 531.21, "r²SCAN, half a hole": 531.13, "LAK, whole hole": 531.17}, "mean_energy_eV": {"r²SCAN, whole hole": 538.29, "r²SCAN, half a hole": 538.41, "LAK, whole hole": 538.27}}], "mean_spectrum_of_those_atoms": {"cross-section_in_Mb_at_every_0.5_eV_from_528_eV": {"r²SCAN, whole hole": "0.00 0.00 0.00 0.00 0.01 0.03 0.07 0.17 0.34 0.55 0.74 0.86 0.91 0.90 0.85 0.78 0.75 0.76 0.77 0.76 0.71 0.67 0.66 0.64 0.59 0.54 0.50 0.47 0.43 0.39 0.34 0.32 0.31 0.30 0.31 0.33 0.34 0.33 0.34 0.34 0.34", "r²SCAN, half a hole": "0.00 0.00 0.00 0.01 0.02 0.05 0.12 0.22 0.37 0.55 0.71 0.83 0.91 0.92 0.86 0.83 0.87 0.91 0.95 0.93 0.86 0.85 0.85 0.82 0.77 0.71 0.65 0.61 0.55 0.48 0.43 0.40 0.37 0.37 0.38 0.39 0.38 0.38 0.39 0.38 0.39", "LAK, whole hole": "0.00 0.00 0.00 0.00 0.01 0.03 0.08 0.19 0.36 0.56 0.74 0.86 0.90 0.88 0.82 0.76 0.73 0.73 0.73 0.72 0.67 0.63 0.63 0.61 0.57 0.52 0.49 0.46 0.42 0.38 0.34 0.32 0.31 0.30 0.31 0.33 0.33 0.33 0.33 0.34 0.34"}, "peaks_in_eV_(and_Mb)": {"r²SCAN, whole hole": "534.1 (0.92)", "r²SCAN, half a hole": "534.3 (0.93), 537.2 (0.95)", "LAK, whole hole": "534.0 (0.90)"}, "edge_eV": {"r²SCAN, whole hole": 531.76, "r²SCAN, half a hole": 531.61, "LAK, whole hole": 531.71}, "mean_energy_eV": {"r²SCAN, whole hole": 538.4, "r²SCAN, half a hole": 538.6, "LAK, whole hole": 538.36}}, "run_times": ["r²SCAN ground state, with core levels and field gradients, in VASP (162 atoms): 634 s on 16 vCPUs (Intel Xeon).", "r²SCAN single point with a core hole, and its absorption at that density, in VASP, 8 runs (162 atoms): 1,274 to 2,629 s each on 16 vCPUs (AMD EPYC, Intel Xeon).", "r²SCAN single point with half a core hole, and its absorption at that density, in VASP, 8 runs (162 atoms): 1,362 to 2,853 s each on 16 vCPUs (AMD EPYC, Intel Xeon).", "LAK single point with a core hole, and its absorption at that density, in VASP, 8 runs (162 atoms): 1,308 to 3,355 s each on 16 vCPUs (AMD EPYC, Intel Xeon).", "LAK ground state, with core levels and field gradients, in VASP (162 atoms): 693 s on 16 vCPUs (AMD EPYC)."]}